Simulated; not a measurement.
{"formula": "Mg5VO6", "space_group": "C2/m", "property": "refractive index and optical absorption", "method": {"name": "r²SCAN+U by independent particles, moved to HSE06's gap, without excitons, local fields, phonons or spin–orbit coupling", "program": "dft", "known_error": "We have no test on magnets, and in our tests on 54 other crystals with direct gaps over 1.2 eV, it missed the refractive index measured below the gap by 3% on average."}, "notes": ["In a magnet one shift for all transitions is crude, and those within an ion's own shell, which colour many such crystals, are missing.", "The onsets share the error of HSE06's gap. In our tests on seven magnetic oxides of Ti or V, HSE06's gap was 0.9 to 2.2 eV wider than the measured one.", "The remaining notes are on the crystal's structure and ground state.", "In our tests on oxides, the gap in r²SCAN with a U missed measured ones by 0.5 eV on average, and was about as often too wide as too narrow.", "r²SCAN+U can choose the wrong magnetic order, or give one to a crystal that really has none."], "caution": "The crystal's structure or ground state is in some doubt; see the notes after the results.", "structure": {"cell": {"a": 5.18, "b": 8.975, "c": 5.179, "beta": 109.47}, "sites": [["Mg", "2a", 0, 0, 0], ["Mg", "4g", 0, 0.3336, 0], ["Mg", "4h", 0, 0.1669, 0.5], ["V", "2d", 0, 0.5, 0.5], ["O", "4i", 0.2455, 0, 0.755], ["O", "8j", 0.2457, 0.1698, 0.2471]], "relaxed_in": "r²SCAN+U (U = 1 eV on V)", "starting_structure": "a calculated one from the Alexandria database"}, "values": {"refractive_index_at_long_wavelengths": 1.78, "electronic_permittivity": 3.16, "refractive_index_at_589_nm": 1.8, "birefringence_at_long_wavelengths": 0.002, "birefringence_at_589_nm": 0.002, "abbe_number": 53, "onset_of_direct_absorption_at_1_per_μm_eV": 4.83, "onset_above_band_gap_eV": 1.58, "onset_of_direct_absorption_at_10_per_μm_eV": 6.78, "direct_absorption_at_589_nm_per_μm": 0, "efficiency_of_an_ideal_solar_cell_0.5_μm_thick_by_direct_absorption_percent": 0.1}, "ground_state": {"method": "r²SCAN+U", "program": "dft", "energy_above_hull_meV_per_atom": 10, "magnetic_order": "antiferromagnetic"}, "notes_on_the_results": {"notes": ["Every transition is moved up by 0.69 eV, which makes the least direct gap 3.34 eV, as in HSE06. The band gap in HSE06 is 3.25 eV, and without phonons nothing is absorbed between the two.", "The transition across r²SCAN+U's least direct gap is forbidden or nearly so: its Kane energy 2|p|²/m is under 0.01 eV. No transition at that point up to 3.0 eV higher has a mean Kane energy of 1 eV.", "Direct absorption that is under 1 per μm, but can still matter in a thick piece, begins at the least direct gap of 3.34 eV.", "The polarisations' onsets lie close together: their spread, from where one reaches 1 per μm to where all do, is 0.06 eV.", "Up to 10 eV, the mean ε₂, smoothed, has peaks of 0.35 at 5.2 eV and 4.4 at 9.3 eV.", "The remaining notes are on the crystal's structure and ground state.", "The lowest calculated mixture of competing phases rests on the fitted energy of V, with which that metal's compounds are usually off by 0.1 eV for each of its atoms, and seldom by over 0.3. Alloys and other metal-rich compounds of V are left out in r²SCAN+U, and one of them might lower the mixture."]}, "run_times": {"this_property": ["HSE06 single point with band energies (24 atoms, 36 k-points, bands at 3 k-points, spin-polarised): 2.0 min on 16 vCPUs (AMD EPYC).", "r²SCAN+U single point with independent-particle optics, 2 runs (24 atoms, 216 k-points, spin-polarised): 28 s (1 k-point for the optics, 44 empty bands) and 16 min (67 empty bands) on 16 vCPUs.", "Together these used 5.0 vCPU-hours."]}}